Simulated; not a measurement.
{"material": "amorphous Hf₅₃Lu₄₇ oxide", "family": "amorphous high-κ oxides", "design": {"base": "Hf", "second": "Lu", "second_percent": 47, "third": null, "third_percent": 0, "fourth": null, "fourth_percent": 0, "nitrogen": 0}, "nominal_atomic_percent": {"Hf": 19.17, "Lu": 17.0, "O": 63.83}, "method": "One cell of this glass, which learned potentials quenched from the melt and DFT then relaxed. One cell's values scatter about the glass's. Springs kept the hot anions from pairing. So fast a quench leaves more disorder than a real glass has, and the composition may really crystallise or unmix. VASP then calculated the cells in r²SCAN+rVV10 at one k-point, without spin. A cell counts as relaxed if no force is over 0.15 eV/Å. A learned potential proposes how the ions follow a strain or a field, and directions in which it slides are pinned. That can leave one cell's modulus a fifth too high. The moduli are Voigt's averages, an upper bound. Neighbours are counted within 1.32 times the cation's usual distance to its three nearest anions, and their means are over the cations. The mean bond length averages each kind of bond's median. The formation energy is from the elements' crystals and molecules, whose runs had their own cutoff and k-meshes, with no correction. The electrons' responses are plain r²SCAN's. The spectrum is of independent electrons on a finer mesh, with the empty bands raised by HSE06's shift. Tauc's line is fitted where α is 30,000 to 200,000 per cm, and no gap is given where it ends well below the cells' lowest transitions. The index is at 633 nm, from ε∞ in a finite field, with that spectrum's dispersion.", "check_against_measurements": {"summary": "Against measurements on dense films and bulk glasses of oxides and oxynitrides, this method's mean error, and its root-mean-square error in a change, were: density 1% low and 5% (45 cases); Young's modulus 18% low and 21% (29 cases); index 1% high and 3% (34 cases); dielectric constant κ 3% low and 37% (76 cases); Tauc gap 13% low and 23% (31 cases, and 1 with no value). Over amorphous materials of all sorts, they were 1% high and 2% for 50 bond lengths, and 1% high and 13% for 53 coordination numbers. No formation energy or thermal conductivity was compared.", "properties": {"density": {"bar": "met", "least_change_taken_as_resolved": "12%"}, "Young's modulus": {"bar": "missed, with an error in a change of 21% (23% among films), against a bar of 11% and 64% for predicting no change", "least_change_taken_as_resolved": "26%"}, "refractive index": {"bar": "missed, with an error in a change of 4.1% among films, against a bar of 3.5% and 19% for predicting no change", "least_change_taken_as_resolved": "7%"}, "dielectric constant κ": {"bar": "missed, with an error in a change of 37% (45% among films), against a bar of 15% and 90% for predicting no change", "least_change_taken_as_resolved": "57%"}, "Tauc gap": {"bar": "missed, with an error in a change of 23%, against a bar of 9% and 39% for predicting no change", "least_change_taken_as_resolved": "26%"}, "mean bond length": {"bar": "missed, with an error in a change of 2.7% among films, against a bar of 2% and 22% for predicting no change", "least_change_taken_as_resolved": "4%"}, "mean coordination number": {"bar": "missed, with an error in a change of 13% (15% among films), against a bar of 10% and 69% for predicting no change", "least_change_taken_as_resolved": "17%"}}}, "atoms_in_the_cell": {"Hf": 19, "Lu": 18, "O": 65}, "density_g_per_cm3": 9.182, "youngs_modulus_gpa": 167.582, "mean_coordination": 6.324, "mean_bond_length_angstrom": 2.187, "formation_energy_ev_per_atom": -3.769, "static_dielectric_constant": 14.998, "refractive_index": 2.01, "tauc_gap_ev": 5.425, "bulk_modulus_gpa": 133.28, "shear_modulus_gpa": 64.932, "electronic_dielectric_constant": 3.931, "hse06_gap_between_levels_at_gamma_ev": 5.25, "failures": [], "structure_from_the_learned_potential": {"cubic_cell_side_angstrom": 11.134, "positions_angstrom": {"Hf": [[4.74, 9.013, 10.538], [5.651, 10.22, 7.701], [5.538, 5.045, 10.567], [10.685, 11.02, 2.005], [8.459, 0.774, 7.875], [3.005, 9.938, 2.039], [7.46, 10.57, 4.789], [2.875, 6.805, 2.986], [10.764, 6.672, 8.754], [8.849, 2.069, 3.71], [3.546, 3.518, 1.49], [8.459, 5.431, 2.301], [1.674, 1.793, 3.621], [2.578, 4.124, 9.141], [5.318, 1.669, 9.812], [8.54, 4.308, 9.004], [10.852, 2.794, 0.418], [6.082, 6.932, 4.955], [4.795, 1.279, 4.407]], "Lu": [[0.356, 4.86, 3.156], [2.495, 1.64, 6.982], [3.193, 4.535, 5.405], [2.16, 6.937, 10.893], [10.774, 3.484, 6.419], [5.252, 6.867, 7.991], [7.78, 10.856, 0.707], [7.895, 7.153, 10.479], [5.966, 7.77, 2.062], [9.081, 8.572, 2.978], [10.362, 10.021, 9.846], [2.215, 0.872, 10.326], [10.847, 10.927, 5.678], [8.814, 8.498, 7.086], [3.494, 9.558, 5.064], [2.123, 9.055, 8.071], [0.344, 7.932, 4.85], [7.517, 2.964, 0.724]], "O": [[9.665, 9.688, 0.808], [1.464, 9.385, 6.006], [4.181, 2.636, 5.735], [9.964, 5.052, 7.702], [7.533, 5.137, 0.462], [0.773, 8.313, 9.667], [6.786, 1.302, 4.041], [7.514, 10.207, 6.898], [9.34, 9.232, 5.153], [9.365, 1.619, 1.604], [6.398, 1.019, 8.123], [6.185, 9.481, 0.793], [5.667, 7.017, 11.068], [8.532, 0.069, 9.786], [1.343, 5.745, 9.311], [6.998, 7.427, 6.621], [5.438, 3.854, 1.077], [3.765, 1.976, 0.17], [1.204, 2.958, 10.182], [3.539, 2.247, 8.808], [10.028, 10.522, 7.685], [1.965, 11.085, 8.414], [4.713, 5.965, 6.056], [1.96, 3.866, 7.222], [1.681, 6.25, 4.574], [6.542, 3.336, 9.764], [6.805, 6.015, 3.397], [7.811, 3.53, 2.764], [3.635, 2.162, 3.024], [9.266, 8.214, 9.178], [3.71, 7.983, 1.322], [8.952, 2.698, 7.711], [3.324, 4.972, 11.119], [6.989, 8.722, 3.924], [4.393, 10.614, 3.201], [8.508, 10.778, 2.943], [4.565, 7.744, 3.929], [9.237, 3.07, 10.427], [0.159, 0.65, 0.035], [10.847, 1.11, 3.739], [6.169, 8.704, 8.992], [2.231, 8.733, 3.472], [1.321, 3.061, 1.93], [0.45, 1.562, 6.524], [1.414, 6.328, 1.725], [6.983, 5.787, 9.016], [4.137, 8.929, 7.054], [10.13, 4.382, 1.569], [4.709, 10.802, 9.436], [4.375, 5.067, 8.839], [3.533, 7.83, 9.409], [1.387, 3.487, 4.632], [9.84, 3.616, 4.501], [2.703, 0.566, 4.999], [3.016, 10.091, 0.039], [5.382, 10.79, 5.628], [1.608, 0.211, 2.18], [8.85, 0.864, 5.543], [3.595, 4.932, 3.135], [9.936, 6.545, 3.456], [10.792, 7.52, 6.908], [8.071, 7.394, 1.508], [6.41, 1.217, 0.304], [10.985, 9.475, 3.243], [9.53, 5.799, 10.07]]}}, "structure_relaxed_by_dft": {"cubic_cell_side_angstrom": 11.109, "positions_angstrom": {"Hf": [[4.725, 8.991, 10.511], [5.642, 10.19, 7.687], [5.522, 5.03, 10.551], [10.658, 11.004, 1.994], [8.438, 0.795, 7.835], [2.979, 9.894, 2.039], [7.444, 10.545, 4.787], [2.87, 6.769, 3.003], [10.74, 6.658, 8.774], [8.823, 2.063, 3.7], [3.546, 3.508, 1.48], [8.44, 5.419, 2.286], [1.69, 1.786, 3.575], [2.571, 4.115, 9.124], [5.308, 1.67, 9.761], [8.493, 4.32, 8.978], [10.823, 2.787, 0.404], [6.095, 6.921, 4.95], [4.799, 1.277, 4.388]], "Lu": [[0.349, 4.814, 3.166], [2.475, 1.626, 6.962], [3.203, 4.512, 5.399], [2.158, 6.932, 10.901], [10.757, 3.519, 6.419], [5.224, 6.851, 7.974], [7.739, 10.834, 0.704], [7.85, 7.177, 10.446], [5.928, 7.742, 2.07], [9.064, 8.553, 2.951], [10.346, 10.034, 9.827], [2.222, 0.856, 10.305], [10.846, 10.923, 5.661], [8.836, 8.486, 7.074], [3.488, 9.546, 5.054], [2.07, 8.99, 8.034], [0.348, 7.91, 4.822], [7.52, 2.946, 0.715]], "O": [[9.627, 9.659, 0.805], [1.462, 9.402, 5.966], [4.188, 2.612, 5.731], [9.899, 5.109, 7.674], [7.508, 5.12, 0.447], [0.769, 8.308, 9.707], [6.777, 1.298, 4.031], [7.504, 10.177, 6.879], [9.355, 9.205, 5.129], [9.335, 1.623, 1.589], [6.386, 1.017, 8.077], [6.158, 9.449, 0.797], [5.631, 7.0, 11.044], [8.499, 0.098, 9.756], [1.343, 5.731, 9.298], [7.004, 7.417, 6.618], [5.437, 3.834, 1.08], [3.765, 1.975, 0.165], [1.207, 2.951, 10.163], [3.526, 2.235, 8.788], [10.004, 10.502, 7.665], [1.955, 11.032, 8.391], [4.71, 5.956, 6.037], [1.942, 3.875, 7.204], [1.676, 6.204, 4.585], [6.533, 3.326, 9.72], [6.794, 5.988, 3.397], [7.79, 3.522, 2.766], [3.646, 2.153, 3.004], [9.259, 8.209, 9.167], [3.692, 7.939, 1.335], [8.922, 2.725, 7.676], [3.316, 4.955, 11.092], [6.981, 8.7, 3.924], [4.374, 10.593, 3.178], [8.507, 10.778, 2.951], [4.555, 7.729, 3.932], [9.23, 3.066, 10.372], [0.148, 0.646, 0.029], [10.829, 1.115, 3.724], [6.177, 8.693, 8.99], [2.211, 8.688, 3.476], [1.32, 3.057, 1.914], [0.417, 1.578, 6.567], [1.409, 6.294, 1.746], [6.949, 5.781, 8.991], [4.128, 8.892, 7.042], [10.09, 4.353, 1.556], [4.695, 10.783, 9.414], [4.36, 5.045, 8.814], [3.528, 7.801, 9.381], [1.394, 3.446, 4.632], [9.834, 3.613, 4.479], [2.683, 0.572, 4.977], [3.002, 10.044, 0.043], [5.372, 10.76, 5.613], [1.612, 0.215, 2.15], [8.819, 0.866, 5.54], [3.591, 4.898, 3.143], [9.911, 6.521, 3.449], [10.882, 7.552, 6.946], [8.04, 7.365, 1.503], [6.367, 1.217, 0.296], [10.987, 9.446, 3.192], [9.493, 5.788, 10.068]]}}, "run_times": ["melt and quench on the learned potential PET-MAD-S 1.6 (with VASP's single points, to correct its pressure), 6 runs (97 to 102 atoms): 7,637 to 9,762 s each on 4 vCPUs (AMD EPYC).", "r²SCAN+rVV10 relaxation in VASP, 6 runs (97 to 102 atoms): 2,198 to 4,480 s each on 16 vCPUs (AMD EPYC).", "r²SCAN response to a field in VASP, 4 runs (97 to 102 atoms): 3,892 to 5,695 s each on 16 vCPUs (AMD EPYC).", "r²SCAN+rVV10 force constants in VASP, 4 runs (97 to 102 atoms): 973 to 1,877 s each on 16 vCPUs (AMD EPYC, Intel Xeon).", "r²SCAN+rVV10 elastic constants in VASP, 6 runs (97 to 102 atoms): 1,584 to 3,346 s each on 16 vCPUs (AMD EPYC, Intel Xeon).", "HSE06 levels in VASP, 4 runs (97 to 102 atoms): 506 to 715 s each on 16 vCPUs (AMD EPYC).", "r²SCAN optical spectrum in VASP, 4 runs (97 to 102 atoms): 865 to 2,036 s each on 16 vCPUs (AMD EPYC, Intel Xeon)."]}